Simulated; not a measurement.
{"formula": "Ti5Rh6Cu", "space_group": "Immm", "property": "relaxed structure and formation energy", "method": {"name": "r²SCAN", "program": "dft", "known_error": "On alloys and other crystals with few anions or none in our tests, it missed measured formation enthalpies by 0.05 eV per atom and volumes by 1.5% on average. Its competing phases and elements may have used any of our builds. Put on one zero, their energies agreed within 0.13 meV per atom in nine of ten, but about one magnetic run in fifty ended in another state."}, "notes": ["A learned potential took the relaxation's first steps, and DFT finished it. No distortion of lower symmetry was looked for, except any that an order of spins or orbitals brings, so the crystal may be unstable against one.", "The hull is built from a list of measured and predicted phases of these elements, in the same method. Most of those were relaxed by a learned potential and then loosely by DFT, which in a few left the potential's cell as it was.", "In our tests the cohesive energies of 22 transition metals missed by 0.4 eV per atom on average, and a compound carries its elements' errors in proportion.", "The states at the Fermi level are averaged over about 0.1 eV.", "A label such as Ti1 counts that element's sites, in the structure's order.", "The formation energy is relative to ω-Ti (lower in r²SCAN than its usual form), fcc Rh and fcc Cu.", "Our list of phases has no other structure of this formula, so none was compared."], "values": {"formation_energy_eV_per_atom": -0.758, "energy_above_hull_meV_per_atom": 15, "cohesive_energy_eV_per_atom": 5.75, "band_gap_eV": 0.0, "states_at_fermi_level_per_eV_per_atom": 0.72, "unenhanced_sommerfeld_coefficient_mJ_per_K2_per_mol_of_atoms": 1.71, "density_g_per_cm3": 8.85, "volume_Å3_per_atom": 14.39, "magnetic_order": "none", "dimensions_of_bonding": 3, "is_polar": false, "nearest_neighbours_Å": {"Ti–Rh": 2.57, "Rh–Cu": 2.73}, "neighbours": {"Ti1": "8 Rh (4 at 2.58 and 4 at 2.62 Å) and 4 Ti at 3.03 Å", "Ti2": "8 Rh (2 at 2.57, 4 at 2.74 and 2 at 2.78 Å), 2 Cu at 2.77 Å and 4 Ti (2 at 3.02 and 2 at 3.35 Å)", "Ti3": "8 Rh (2 at 2.59, 4 at 2.62 and 2 at 2.67 Å) and 6 Ti (2 at 3.02, 2 at 3.03 and 2 at 3.35 Å)", "Rh1": "6 Ti (2 at 2.57, 2 at 2.58 and 2 at 2.67 Å), 2 Cu at 2.76 Å and 5 Rh (4 at 2.96 and 1 at 3.03 Å)", "Rh2": "7 Ti at 2.59 to 2.78 Å, 1 Cu at 2.73 Å and 4 Rh (2 at 2.91 and 2 at 2.96 Å)", "Cu": "8 Rh (4 at 2.73 and 4 at 2.76 Å) and 4 Ti at 2.77 Å [cuboctahedron]"}, "lowest_mixture_of_other_formulas": [{"formula": "Ti3Rh4Cu", "space_group": "R-3m", "share_of_atoms": 0.667, "formation_energy_eV_per_atom": -0.753, "structure_is_by_analogy": true}, {"formula": "TiRh", "space_group": "Cmcm", "share_of_atoms": 0.333, "formation_energy_eV_per_atom": -0.814, "structure_is_by_analogy": true}], "energy_above_that_mixture_meV_per_atom": 15}, "structure": {"cell": {"a": 4.176, "b": 6.658, "c": 12.42}, "sites": [["Ti", "2a", 0, 0, 0], ["Ti", "4i", 0, 0, 0.3533], ["Ti", "4j", 0.5, 0, 0.1773], ["Rh", "4h", 0, 0.2721, 0.5], ["Rh", "8l", 0, 0.2368, 0.1687], ["Cu", "2d", 0.5, 0, 0.5]], "relaxed_in": "r²SCAN", "before_relaxation": {"source": "a calculated one from the Alexandria database", "space_group": "Immm", "cell": {"a": 4.209, "b": 6.717, "c": 12.518}, "sites": [["Ti", "2a", 0, 0, 0], ["Ti", "4i", 0, 0, 0.3517], ["Ti", "4j", 0.5, 0, 0.1764], ["Rh", "4h", 0, 0.2705, 0.5], ["Rh", "8l", 0, 0.2381, 0.1687], ["Cu", "2d", 0.5, 0, 0.5]]}}, "notes_on_the_results": {"notes": ["The relaxed crystal is itself among the listed phases, one from Alexandria.", "No lower state came from starting with parallel or opposed spins."]}, "run_times": {"relaxation_and_ground_state": ["The learned potential PET-MAD, first guess at the structure, which DFT may not use (12 atoms): 11 s on 4 vCPUs (Intel Xeon).", "r²SCAN single point, 11 runs: from 10 s (12 atoms, 48 k-points, spin-polarised) to 68 s (24 atoms, 96 k-points, spin-polarised, light settings) on 4 vCPUs (Intel Xeon), summing to 5.0 min.", "r²SCAN relaxation, 2 runs (12 atoms): 37 s (480 k-points, 4 steps) and 57 s (243 k-points, 6 steps) on 4 vCPUs (Intel Xeon).", "r²SCAN single point with band energies (12 atoms, 240 k-points, bands at 210 k-points): 42 s on 4 vCPUs (Intel Xeon 6975P-C).", "Together these used 30 vCPU-minutes."]}}